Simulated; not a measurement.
{"property": "capture of carriers at a defect's level", "host": "crystalline InGaZnO₄, with Ga and Zn ordered in rows", "formula": "InGaZnO4", "space_group": "P2/m", "defect": "Si on a site of Ga next to a vacancy of Zn", "symbol": "Si_Ga–v_Zn", "level": "(+1/0)", "method": "Every value is calculated by DFT, and not measured, in a plane-wave PAW program. The cell has 168 sites, on r²SCAN's lattice. Each charge's start came from a search of many sites, shapes and spins in r²SCAN and HSE06, on an earlier build. HSE06 relaxed those starts. To find two states that a downhill path joins, one charge's structure is then given the other charge and relaxed. There is no spin–orbit coupling, dispersion term, vibrational entropy or narrowing of the gap by vibrations.", "no_result_in_HSE06": "When the lowest Si_Ga–v_Zn(+1) was given an electron, it relaxed to a state 2.44 eV above the lowest Si_Ga–v_Zn(0). When the lowest Si_Ga–v_Zn(0) was given a hole, it relaxed to a state 1.65 eV above the lowest Si_Ga–v_Zn(+1). No two localised states with their level in the gap were obtained. So it has no curves, which doesn't show that the real defect lacks this level.", "run_times": ["HSE06 relaxation and search for lower electronic states in the DFT code, 4 runs (167 atoms): 33 to 109 s each on one H100."]}